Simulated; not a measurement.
{"formula": "Cs2TeI6", "space_group": "Fm-3m", "property": "the gap in a hybrid whose share of exact exchange follows the crystal's screening", "method": {"name": "a dielectric-dependent hybrid, starting from the crystal as relaxed in r²SCAN+rVV10", "program": "dft", "run_in": "DD-r²SCANH with spin–orbit coupling", "in_general": "DD-r²SCANH is r²SCAN with a share 1/ε∞ of exact exchange at every range. Elements beyond Ni bring spin–orbit coupling, except beside some lanthanides. Zero-point motion, narrowing wide gaps by up to 1 eV, is omitted. Allowing for both, over 39 solids (Riemelmoser et al., 2026, Nat. Commun. 17, 8323) its mean error was 0.1 eV for gaps under 4.5 eV and 0.4 above. HSE06 rivals it only below 2 eV. The DFT code gives the permittivity and the levels, and our own scripts find the band edges among them.", "caveats": ["This hybrid has no fitted number, but its authors chose r²SCAN as its base by agreement with measured band gaps, and this crystal may have been among those compared."]}, "notes": ["That share is the inverse of the electronic permittivity, which by perturbation theory in r²SCAN is 5.23."], "structure": {"cell": {"a": 11.683}, "sites": [["Cs", "8c", 0.25, 0.25, 0.25], ["Te", "4a", 0, 0, 0], ["I", "24e", 0.252, 0, 0]], "relaxed_in": "r²SCAN+rVV10", "starting_structure": "a calculated one from the Materials Project"}, "values": {"band_gap_by_DD-r²SCANH_in_eV": 2.01, "excess_of_the_least_direct_gap_over_the_band_gap_by_DD-r²SCANH_in_eV": 0.29, "electronic_permittivity_by_r²SCAN": 5.23}, "notes_on_the_results": {"notes": ["The DFT code calculated the crystal as relaxed in r²SCAN+rVV10, with no atom moved, in the dielectric-dependent hybrid DD-r²SCANH, which here is r²SCAN with 19.1% exact exchange at every range.", "Band gap in DD-r²SCANH, with spin–orbit coupling: 2.01 eV, indirect, from X to L. The least direct gap is 2.30 eV, at L. Without the coupling the band gap is 2.21 eV. The change that the coupling makes was found on a coarser k-mesh."]}, "run_times": {"this_calculation": ["r²SCAN DFPT permittivity and Born charges with their ground state (9 atoms, 4×4×4 k-mesh, 4×4×4 k-mesh for the density and further k-points of its own for the field's response): 16 s on 16 vCPUs (Intel Xeon).", "r²SCAN-based global hybrid single point with band energies, 2 runs (9 atoms): 36 s (3×3×3 k-mesh, bands at 4 k-points) and 1.9 min (4×4×4 k-mesh, bands at 1 k-point) on 16 vCPUs.", "r²SCAN+SOC single point with band energies (9 atoms, 16 k-points, with a search for the band edges over many further k-points): 8 s on 16 vCPUs (Intel Xeon).", "r²SCAN-based global hybrid+SOC single point with band energies, 2 runs (9 atoms, 3×3×3 k-mesh): 1.7 min (bands at 1 k-point) and 3.1 min (bands at 2 k-points) on 32 vCPUs (AMD EPYC).", "Together these used 3.3 vCPU-hours."]}}